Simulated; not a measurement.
{"formula": "Y3Fe7Si2", "space_group": "R-3m", "property": "electric field gradients and quadrupole couplings", "method": {"name": "r²SCAN", "program": "dft", "known_error": "In our tests on 74 crystals, none a known magnet or with a U, 83 quadrupole couplings lay typically 10% from the measured ones, but small ones can be far off, and in four salts with nearly degenerate d orbitals Fe's Mössbauer splittings were mostly 1.6 to 3 times too large."}, "notes": ["The gradients are for atoms at rest. Vzz is the tensor's principal value of largest size. A site's number counts its element's sites in the structure's order.", "The gradients are those of the magnetic state, whose order, uneven filling of the orbitals or slight distortion can give a site a gradient or an asymmetry that the structure's symmetry forbids. Where it makes a site's atoms differ, the largest is given.", "The remaining notes are on the crystal's structure and ground state.", "r²SCAN puts the magnetic metals Cr, Fe and Co too low in energy beside many of their compounds, so one that has been made can seem unstable, most of all where that element is among its competing phases.", "r²SCAN can give a metal moments that are too large, or that the real one lacks, and can choose the wrong order."], "caution": "Some of these results are doubtful; see the notes after them.", "values": {"sites": {"Y1": {"Vzz_1e21_V_per_m2": 3.41, "asymmetry": 0.0}, "Y2": {"Vzz_1e21_V_per_m2": 0.19, "asymmetry": 0.0}, "Fe1": {"Vzz_1e21_V_per_m2": -6.32, "asymmetry": 0.0, "Vzz_axis": "along c"}, "Fe2": {"Vzz_1e21_V_per_m2": -4.88, "asymmetry": 0.02, "Vzz_axis": "at 38° to its shortest bond (to Si)"}, "Si": {"Vzz_1e21_V_per_m2": -3.44, "asymmetry": 0.0}}}, "structure": {"cell": {"a": 5.2, "c": 23.882}, "sites": [["Y", "3a", 0, 0, 0], ["Y", "6c", 0, 0, 0.1418], ["Fe", "3b", 0, 0, 0.5], ["Fe", "18h", 0.1647, 0.8353, 0.4125], ["Si", "6c", 0, 0, 0.3317]], "relaxed_in": "r²SCAN", "starting_structure": "a calculated one from the Alexandria database"}, "ground_state": {"method": "r²SCAN", "program": "dft", "energy_above_hull_meV_per_atom": 93, "magnetic_order": "antiferromagnetic"}, "notes_on_the_results": {"notes": ["By Löwdin's projections, Fe1's d orbitals hold 6.71 electrons, and dxy + dx²−y² − (dxz + dyz)/2 − dz² is −0.02, with z along the axis of Vzz; Fe2's d orbitals hold 6.79 electrons, and dxy + dx²−y² − (dxz + dyz)/2 − dz² is −0.01, with z along the axis of Vzz. These counts move charge from anions to cations, so they compare only between sites with like neighbours, and to about 0.03 electron. A positive imbalance makes Vzz more positive, but uneven p orbitals, which aren't counted, often outweigh it.", "At Y1, Y2 and Si, a coarser mesh of k-points may change the gradient by up to a quarter, or by 0.04 × 10²¹ V/m² where it is small."]}, "run_times": {"this_property": ["r²SCAN single point with electric field gradients, 2 runs (24 atoms, spin-polarised): 96 s (338 k-points) and 2.2 min (675 k-points) on 16 vCPUs (AMD EPYC).", "r²SCAN single point (24 atoms, 338 k-points, spin-polarised): 1.8 min on 16 vCPUs (AMD EPYC).", "Together these used 89 vCPU-minutes."]}}